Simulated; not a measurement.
{"formula": "FePd5P", "space_group": "P4/mmm", "property": "electric field gradients and quadrupole couplings", "method": {"name": "r²SCAN", "program": "dft", "known_error": "In our tests on 74 crystals, none a known magnet or with a U, 83 quadrupole couplings lay typically 10% from the measured ones, but small ones can be far off, and in four salts with nearly degenerate d orbitals Fe's Mössbauer splittings were mostly 1.6 to 3 times too large."}, "notes": ["The gradients are for atoms at rest. Vzz is the tensor's principal value of largest size. A site's number counts its element's sites in the structure's order.", "The gradients are those of the magnetic state, whose order, uneven filling of the orbitals or slight distortion can give a site a gradient or an asymmetry that the structure's symmetry forbids. Where it makes a site's atoms differ, the largest is given.", "The remaining notes are on the crystal's structure and ground state.", "r²SCAN can give a metal moments that are too large, or that the real one lacks, and can choose the wrong order."], "caution": "Some of these results are doubtful; see the notes after them.", "values": {"sites": {"Fe": {"Vzz_1e21_V_per_m2": 5.09, "asymmetry": 0.0, "Vzz_axis": "along c"}, "Pd1": {"Vzz_1e21_V_per_m2": null}, "Pd2": {"Vzz_1e21_V_per_m2": null}, "P": {"Vzz_1e21_V_per_m2": 0.5, "asymmetry": 0.0}}}, "structure": {"cell": {"a": 3.884, "c": 6.807}, "sites": [["Fe", "1a", 0, 0, 0], ["Pd", "1c", 0.5, 0.5, 0], ["Pd", "4i", 0, 0.5, 0.2902], ["P", "1d", 0.5, 0.5, 0.5]], "relaxed_in": "r²SCAN", "starting_structure": "a calculated one, made by putting other elements into a structure from the Materials Project or the Crystallography Open Database and relaxing it with the learned potential PET-OMat"}, "ground_state": {"method": "r²SCAN", "program": "dft", "energy_above_hull_meV_per_atom": 0, "magnetic_order": "antiferromagnetic"}, "notes_on_the_results": {"notes": ["In 10²¹ V/m², Vzz comes out as −3.02 (asymmetry 0.00) at Pd1 and +1.06 (asymmetry 0.50) at Pd2. That isn't given as a value, since it's what is left of large parts that cancel, on which our codes have disagreed.", "By Löwdin's projections, Fe's d orbitals hold 6.31 electrons, and dxy + dx²−y² − (dxz + dyz)/2 − dz² is +0.24, with z along the axis of Vzz. These counts move charge from anions to cations, so they compare only between sites with like neighbours, and to about 0.03 electron. A positive imbalance makes Vzz more positive, but uneven p orbitals, which aren't counted, often outweigh it.", "At P, a coarser mesh of k-points may change the gradient by up to a quarter, or by 0.04 × 10²¹ V/m² where it is small."]}, "run_times": {"this_property": ["r²SCAN single point with electric field gradients, 2 runs (14 atoms, spin-polarised): 21 s (486 k-points) and 32 s (972 k-points) on 16 vCPUs (AMD EPYC).", "r²SCAN single point (14 atoms, 486 k-points, spin-polarised): 28 s on 16 vCPUs (AMD EPYC).", "Together these used 22 vCPU-minutes."]}}